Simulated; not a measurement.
{"formula": "Tl6I3ClF2", "space_group": "C2/m", "property": "orbital make-up of the electronic states", "method": {"name": "r²SCAN+rVV10, with Löwdin's projections of the states", "program": "our DFT code", "known_error": "In our tests on 61 crystals, our DFT code and VASP agreed within 0.05 eV on a centre and 1 point on a share nine times in ten, but another choice of orbitals often changes a share by 10 to 60% of itself, and typically moves a centre by 0.1 eV, or by 0.3 for an early metal's d and 0.7 for a metal's p."}, "notes": ["Our DFT code projects the states on free atoms' orbitals, made orthogonal by Löwdin's method, and our own script averages over energy, so counts and shares are approximate.", "A shell's centre is the mean energy of the middle 80% of its filled states, over all its element's atoms, and its marks are the means around their 10% and 90% points. Its count includes its share of the bonds, so a formally empty shell has one too.", "What a shell has below the lowest energy that is counted, as in the 2s bands of N, O and F, is left out, so its count can be short.", "Energies are from the valence-band top, and states are counted down to −12 eV, or −17 for Tl 6s. A shell may have gaps between its marks, so its centre is a mean and needn't be a level. Weight in a distant band can pull a mark far out, and the centre too.", "The shares of the highest filled and the lowest empty state are means over any states that are degenerate with them. Those within 0.3 eV can differ, since a flatter band nearby can outweigh that state.", "The rest of the states lies in shells that aren't named, such as most elements' outer s, or in no orbital, as between the atoms.", "These states are calculated without spin–orbit coupling, which would split I 5p and Tl 6p.", "The remaining notes are on the crystal's structure and ground state.", "Without spin–orbit coupling, the gap in r²SCAN+rVV10 of a halide of Tl or Pb is typically about 10% too narrow.", "With spin–orbit coupling a gap in r²SCAN+rVV10 is usually too narrow, so it needn't be nearer the real one than the gap without."], "caution": "The crystal's structure or ground state is in some doubt; see the notes after the results.", "values": {"filled_shells": {"Tl 6s": {"electrons_per_atom": 1.9, "centre_eV": -4.27, "lower_mark_eV": -6.0, "upper_mark_eV": -1.1}, "Tl 6p": {"electrons_per_atom": 0.7, "centre_eV": -3.13, "lower_mark_eV": -5.6, "upper_mark_eV": -1.3}, "I 5p": {"electrons_per_atom": 5.2, "centre_eV": -1.89, "lower_mark_eV": -4.1, "upper_mark_eV": -1.0}, "Cl 3p": {"electrons_per_atom": 5.4, "centre_eV": -2.86, "lower_mark_eV": -4.9, "upper_mark_eV": -1.3}, "F 2p": {"electrons_per_atom": 5.6, "centre_eV": -3.35, "lower_mark_eV": -4.9, "upper_mark_eV": -2.1}}, "shares_within_0.3_eV_of_the_valence_band_top_percent": {"I 5p": 47, "Tl 6s": 40, "F 2p": 5, "Tl 6p": 4, "Cl 3p": 3, "the rest": 1}, "shares_within_0.3_eV_of_the_conduction_band_bottom_percent": {"Tl 6p": 79, "Tl 6s": 3, "I 5p": 2, "F 2p": 1, "Cl 3p": 1, "the rest": 14}, "shares_of_the_highest_filled_state_percent": {"I 5p": 48, "Tl 6s": 43, "F 2p": 5, "Cl 3p": 3, "Tl 6p": 1}, "shares_of_the_lowest_empty_state_percent": {"Tl 6p": 82, "Tl 6s": 2, "the rest": 15}}, "structure": {"cell": {"a": 7.791, "b": 13.552, "c": 7.643, "beta": 110.1}, "sites": [["Tl", "4i", 0.1997, 0, 0.681], ["Tl", "8j", 0.2552, 0.1813, 0.3095], ["I", "2a", 0, 0, 0], ["I", "4g", 0, 0.3461, 0], ["Cl", "2d", 0, 0.5, 0.5], ["F", "4h", 0, 0.174, 0.5]], "relaxed_in": "r²SCAN+rVV10", "starting_structure": "a calculated one from the Alexandria database"}, "ground_state": {"method": "r²SCAN+rVV10", "program": "our DFT code", "energy_above_hull_meV_per_atom": 66, "magnetic_order": "none"}, "notes_on_the_results": {"notes": ["The remaining notes are on the crystal's structure and ground state.", "The crystal's relaxation moved far from the starting structure."]}, "run_times": {"this_property": ["Our DFT code, r²SCAN+rVV10 single point with density of states (12 atoms, 4×4×4 k-mesh, 648-point k-mesh for the density of states): 58 s on 16 vCPUs (Intel Xeon)."]}}